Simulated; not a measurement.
{"formula": "TlPbCeBr6", "space_group": "P-31c", "property": "Bader charges", "method": {"name": "r²SCAN+U (U = 1 eV on Ce), with Bader's analysis of the density", "program": "our DFT code", "known_error": "In our tests on over 100 crystals, our DFT code's and VASP's mean charges of an element differed by 0.01 e in the median, and by about 0.3 e at most, in perchlorates, where our DFT code's match a calculation with all the electrons."}, "notes": ["A Bader charge is not an oxidation state: in a salt it's usually smaller, and in an alloy it also counts how the atoms share the space.", "Our own script averages the atoms' charges, and gives any maximum of the density on a bond between two like atoms of a non-metal or metalloid to those atoms.", "The values leave out spin–orbit coupling.", "The remaining notes are on the crystal's structure and ground state.", "In our tests on UO₂, CeO₂ and CeF₃, the gap in r²SCAN+U was about 1 to 3 eV too narrow (against the measured gaps in Chen and Kaltsoyannis, J. Phys. Chem. C 126, 11426, 2022; Lukens et al., Chemical Science, 2023; and Itoh et al., Journal of Luminescence, 2009).", "r²SCAN+U can choose the wrong magnetic order, or give one to a crystal that really has none."], "caution": "The crystal's structure or ground state is in some doubt; see the notes after the results.", "values": {"mean_charges_e": {"Tl": 0.75, "Pb": 1.22, "Ce": 1.99, "Br": -0.66}, "mean_basin_volumes_Å3": {"Tl": 34.9, "Pb": 25.6, "Ce": 21.2, "Br": 43.9}}, "structure": {"cell": {"a": 7.73, "c": 13.923}, "sites": [["Tl", "2b", 0, 0, 0], ["Pb", "2c", "1/3", "2/3", 0.25], ["Ce", "2d", "2/3", "1/3", 0.25], ["Br", "12i", 0.0105, 0.3682, 0.63]], "relaxed_in": "r²SCAN+U (U = 1 eV on Ce)", "starting_structure": "a calculated one from the Alexandria database"}, "ground_state": {"method": "r²SCAN+U", "program": "our DFT code", "energy_above_hull_meV_per_atom": 28, "magnetic_order": "ferromagnetic", "kind_of_order_is_decided_in_this_method": false}, "notes_on_the_results": {"notes": ["The basins leave out 4% of the cell, where the density is under 0.001 electrons per bohr³.", "The remaining notes are on the crystal's structure and ground state.", "The magnetic order is undecided, since the lowest states are too close to rank with confidence. The spins lie 7.7 Å or more apart and hardly couple, so they would be paramagnetic at all but the lowest temperatures."]}, "run_times": {"this_property": ["Our DFT code, r²SCAN+U single point with Bader charges (18 atoms, 75 k-points, spin-polarised): 46 s on 16 vCPUs (Intel Xeon)."]}}